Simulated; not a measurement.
{"formula": "Mo12Ga2AlSi", "space_group": "Pmmm", "property": "electric field gradients and quadrupole couplings", "method": {"name": "r²SCAN", "program": "dft", "known_error": "In our tests on 74 crystals, 83 quadrupole couplings of various elements lay typically 10% from the measured ones, and within 25% four times in five, though small ones can be far off."}, "notes": ["The gradients are for atoms at rest. Vzz is the tensor's principal value of largest size. A coupling is the size of eQVzz/h, for the isotope's tabulated quadrupole moment Q (Stone, IAEA, INDC(NDS)-0833, 2021). A site's number counts its element's sites in the structure's order."], "caution": "Some of these results are doubtful; see the notes after them.", "structure": {"cell": {"a": 4.928, "b": 4.928, "c": 9.852}, "sites": [["Mo", "2i", 0.2505, 0, 0], ["Mo", "2j", 0.2514, 0, 0.5], ["Mo", "2r", 0, 0.5, 0.1248], ["Mo", "2r", 0, 0.5, 0.3762], ["Mo", "4v", 0.5, 0.251, 0.2523], ["Ga", "2q", 0, 0, 0.2498], ["Al", "1f", 0.5, 0.5, 0], ["Si", "1h", 0.5, 0.5, 0.5]], "relaxed_in": "r²SCAN", "starting_structure": "a calculated one, made by putting other elements into a structure from the Materials Project or the Crystallography Open Database and relaxing it with the learned potential PET-OMat"}, "values": {"sites": {"Mo1": {"Vzz_1e21_V_per_m2": 9.08, "asymmetry": 0.31, "isotope": "95Mo", "quadrupole_coupling_size_MHz": 4.83, "highest_NQR_line_MHz": 1.42}, "Mo2": {"Vzz_1e21_V_per_m2": 7.16, "asymmetry": 0.33, "isotope": "95Mo", "quadrupole_coupling_size_MHz": 3.81, "highest_NQR_line_MHz": 1.12}, "Mo3": {"Vzz_1e21_V_per_m2": 9.12, "asymmetry": 0.22, "isotope": "95Mo", "quadrupole_coupling_size_MHz": 4.85, "highest_NQR_line_MHz": 1.44}, "Mo4": {"Vzz_1e21_V_per_m2": 7.22, "asymmetry": 0.18, "isotope": "95Mo", "quadrupole_coupling_size_MHz": 3.84, "highest_NQR_line_MHz": 1.14}, "Mo5": {"Vzz_1e21_V_per_m2": 8.08, "asymmetry": 0.04, "isotope": "95Mo", "quadrupole_coupling_size_MHz": 4.3, "highest_NQR_line_MHz": 1.29}, "Ga": {"Vzz_1e21_V_per_m2": 0.02}, "Al": {"Vzz_1e21_V_per_m2": 0.14, "asymmetry": 0.44, "Vzz_axis": "along c", "isotope": "27Al", "quadrupole_coupling_size_MHz": 0.499, "highest_NQR_line_MHz": 0.145}, "Si": {"Vzz_1e21_V_per_m2": -0.21, "asymmetry": 0.49}}}, "ground_state": {"method": "r²SCAN", "program": "dft", "energy_above_hull_meV_per_atom": 2, "magnetic_order": "none"}, "notes_on_the_results": {"notes": ["By Löwdin's projections, Al's p orbital along the axis of Vzz holds 0.81 electrons, and the two across it 0.81 each on average. These counts move charge from anions to cations, so they compare only between sites with like neighbours, and to about 0.03 electron. In our tests an imbalance of under 0.2 electron followed the gradient poorly.", "At Mo1, Mo2, Mo3, Mo4, Mo5, Ga and Si, a coarser mesh of k-points may change the gradient by up to a quarter, or by 0.04 × 10²¹ V/m² where it is small.", "At Ga the asymmetry comes out as 0.64, and 69Ga's coupling and highest NQR line as 0.062 and 0.033 MHz. Only Vzz is given as a value, and it shows only that the gradient is near zero, since in a metal so small a one may be mostly the k-mesh's noise."]}, "run_times": {"this_property": ["r²SCAN single point with electric field gradients, 2 runs (16 atoms): 12 s (392 k-points) and 21 s (800 k-points) on 16 vCPUs (AMD EPYC).", "r²SCAN single point (16 atoms, 392 k-points): 22 s on 16 vCPUs (AMD EPYC).", "Together these used 15 vCPU-minutes."]}}